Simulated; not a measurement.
{"formula": "Tl3BS4", "space_group": "C2", "property": "effective masses", "method": {"name": "r²SCAN+rVV10 without spin–orbit coupling or phonons, as the bare bands' conductivity masses, averaged over each edge's carriers at 300 K", "program": "The DFT code and BoltzTraP2 26.3.1", "known_error": "Without spin–orbit coupling, masses in compounds of Tl, Pb, Bi, Po or At can be far off, and in our tests on two lead chalcogenides were about four times the measured ones or more."}, "notes": ["A carrier's mass is the harmonic mean over directions.", "The distance to the next band is the least at one k-point, among the states within 0.1 eV of the edge.", "Spin–orbit coupling on its heavy atoms can change the masses markedly.", "Coordinates of k are in the reciprocal axes of the conventional cell.", "The remaining notes are on the crystal's structure and ground state.", "The gap in r²SCAN+rVV10 is typically 20 to 30% too narrow, by our tests.", "With spin–orbit coupling a gap in r²SCAN+rVV10 is usually too narrow, so it needn't be nearer the real one than the gap without."], "structure": {"cell": {"a": 11.073, "b": 8.473, "c": 4.476, "beta": 109.26}, "sites": [["Tl", "2a", 0, 0, 0], ["Tl", "4c", 0.1859, 0.2131, 0.6527], ["B", "2b", 0, 0.6821, 0.5], ["S", "4c", 0.0594, 0.5371, 0.2301], ["S", "4c", 0.1461, 0.8054, 0.7153]], "relaxed_in": "r²SCAN+rVV10", "starting_structure": "a calculated one from the Alexandria database"}, "values": {"electron_mass_mₑ": 0.47, "electron_masses_by_direction_mₑ": {"at 14° from a": 0.31, "along b": 0.46, "at 14° from the normal to the ab plane": 0.99}, "electron_density_of_states_mass_mₑ": 1.1, "effective_density_of_conduction_states_at_300_K_per_cm3": 3.1e+19, "conduction_bottom_at": "zone-boundary point k = (0.5, 0.5, −0.5)", "distance_to_the_next_conduction_band_eV": 0.57, "hole_mass_mₑ": 1.2, "hole_masses_by_direction_mₑ": {"at 15° from c": 0.76, "along b": 1.2, "at 15° from the normal to the bc plane": 2.4}, "hole_density_of_states_mass_mₑ": 3.1, "effective_density_of_valence_states_at_300_K_per_cm3": 1.4e+20, "valence_top_at": "near k = (0.1, 0, 0.19)", "distance_to_the_next_valence_band_eV": 0.21}, "ground_state": {"method": "r²SCAN+rVV10", "program": "dft", "energy_above_hull_meV_per_atom": 66, "magnetic_order": "none"}, "notes_on_the_results": {"notes": ["The remaining notes are on the crystal's structure and ground state.", "The crystal's strongest bonds, judged by their lengths, formed chains before its relaxation, and now form a three-dimensional network."]}, "run_times": {"this_property": ["r²SCAN+rVV10 single point with band energies, 2 runs (8 atoms, 45 k-points): 10 s (bands at 1 k-point) and 23 s (bands at 84 k-points) on 4 vCPUs (Intel Xeon).", "r²SCAN+rVV10 single point with band energies, 4 runs (8 atoms, 45 k-points): from 11 s (bands at 281 k-points) to 17 s (bands at 320 k-points) on 16 vCPUs (Intel Xeon), summing to 57 s.", "BoltzTraP2, band interpolation and Boltzmann transport (8 atoms, 3 bands, 584 irreducible k-points): 7 s on 4 vCPUs (AMD EPYC).", "Together these used 18 vCPU-minutes."]}}